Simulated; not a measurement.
{"material": "amorphous SiO₂/largely crystalline HfO₂ with an oxide layer of 75% Ho and 25% Nb", "family": "dipole layers between amorphous silica and largely crystalline hafnia", "design": {"dopant": "Nb", "codopant": "Ho", "share": 75}, "added_cations_1e14_per_cm2": {"Ho": 5.44, "Nb": 1.81}, "method": "Learned potentials made this structure. NEP89 quenched the two films, and PET-MAD relaxed them, and then, with every mass set to 25 u, melted the middle of the stack at 5000 K, held it at 3200 K for 4.5 ps, cooled it to 1400 K in 9 ps and then to 100 K, and relaxed it. r²SCAN in our DFT code at 500 eV (PAW, Γ point, dipole correction) then relaxed it for up to 12 steps, towards 0.12 eV/Å. Atoms tagged 0 stayed where the potentials put them, and those tagged 2 moved as one body. The undoped stacks' and crystalline oxides' values were calculated beforehand in our DFT code, with the same PAW files. A threshold shift is the vacuum step of a blank, which is the same stack with a layer of HfO₂, less this stack's. The learned potential is poor for open 4f shells, so it melted Y in place of Ho, and only the DFT relaxation tells the two apart. There Ho is trivalent, with its 4f electrons held in the core, so their levels are left out of the gap.", "check_against_measurements": "This method missed its check: for six elements, differences between mean shifts were 0.32 V off, where 0.25 was allowed and predicting no change gives 0.44. That supports a large change's direction, and not its size. The other quantities are unchecked. No measured shift was compared for Ho. No measured shift was compared for Nb.", "limits": "There is no silicon channel, gate metal or fixed charge, and the layer was put at the interface by hand. The potentials have no explicit long-range electrostatics. PET-MAD's energies favour large dipoles more than r²SCAN's do, so it probably exaggerates differences between layers. The slab's free faces can set its gap. The melt's height is fixed by an assumed volume for each oxide, which the added thickness mostly repeats.", "note": "This is one small glass. Its step scatters from glass to glass by 0.6 to 1.2 V, depending on the layer, so only the mean of many is a prediction. A state's shares are as our DFT code divides it among the atoms, and another division would give other shares.", "caution": "Some of these results are doubtful; see the notes after them.", "zero_of_the_shifts": "The blank only adds HfO₂ to HfO₂, which should shift nothing, yet its vacuum step lies 0.26 ± 0.05 V from that of the stack with no layer, for an unknown cause. So the zero of these shifts is unsure by about that much, and those from the blank were mostly more negative than the measured ones.", "threshold_shift_of_all_cells_V": {"mean": -0.393, "standard_error": 0.077, "cells": 127, "mean_from_the_stack_with_no_layer": -0.137}, "r2SCAN": {"vacuum_step_hafnia_less_silica_eV": -1.202, "slab_gap_eV": 3.64, "highest_filled_state_shares": {"Si": 0.0, "O": 0.95, "Hf": 0.05, "Ho": 0.0, "Nb": 0.0}, "lowest_empty_state_shares": {"Si": 0.01, "O": 0.33, "Hf": 0.01, "Ho": 0.04, "Nb": 0.61}, "threshold_shift_V": -0.307, "largest_force_left_eV_per_angstrom": 0.812, "dopants": {"Ho": {"effective_coordination_number": 5.15, "oxygen_bond_angstrom": 2.233, "share_of_its_oxygens_on_Si": 0.35, "share_of_its_oxygens_on_Hf": 0.43}, "Nb": {"effective_coordination_number": 4.96, "oxygen_bond_angstrom": 1.943, "share_of_its_oxygens_on_Si": 0.18, "share_of_its_oxygens_on_Hf": 0.45}}, "Si_O_Si_bridges": 44, "oxygens_on_one_Si": 8, "O_O_bonds": 0}, "structure_from_the_learned_potentials": {"cell_angstrom": [10.5, 10.5, 29.0], "elements": "Si O O O O O O Si O Si O O Si O Si Si O O O O O O O Si O Si Si Si O Si O O Si O Si O O O Si Si O O O O O O Si Si O O O O O O Si Si O O O O O Si Si O O O O Si O Si O Si O Hf Hf O Hf Hf Hf O O Hf Hf O O Hf Hf O Hf O O O O O O O Hf O Hf Hf O O O Hf O O O O O O Hf O O Hf O O O Hf O O O Hf O O O Hf O Hf O O O O O O O Hf Hf O Hf Hf O O O O O O O O Ho Ho O Nb O Ho Ho O O O O O Ho Ho O O O Nb", "tags": "0001010101010001011001101010100111000001011010011110001100101100101111101222212122212212112121222111122122112211111112222221122111212121122121111111111111111111111111", "positions_angstrom": [[4.192, 7.309, 6.156], [10.113, 2.678, 6.832], [5.676, 0.878, 5.034], [4.019, 5.708, 11.615], [7.445, 2.252, 6.54], [3.011, 8.084, 12.07], [2.158, 2.069, 6.311], [6.687, 0.182, 12.411], [2.629, 6.923, 5.929], [1.948, 1.594, 12.175], [1.363, 6.406, 8.257], [1.381, 5.792, 10.871], [7.486, 5.762, 8.491], [6.693, 7.176, 8.378], [5.198, 10.013, 5.853], [8.481, 0.27, 9.725], [8.448, 8.192, 6.29], [7.723, 5.318, 10.001], [7.823, 7.026, 12.055], [10.499, 6.681, 5.889], [5.989, 3.708, 5.166], [3.946, 3.398, 9.812], [1.76, 0.192, 11.378], [3.377, 1.341, 7.106], [9.842, 10.399, 10.538], [1.363, 6.176, 6.629], [1.972, 8.572, 13.181], [5.959, 2.256, 5.916], [6.689, 1.528, 13.322], [1.162, 3.162, 6.992], [6.44, 9.789, 6.875], [1.529, 9.002, 16.642], [0.84, 6.835, 9.777], [1.174, 8.458, 9.93], [8.837, 1.728, 7.137], [5.156, 6.067, 5.797], [8.263, 9.516, 8.693], [6.666, 4.734, 7.537], [5.213, 7.354, 8.994], [8.678, 6.072, 11.08], [4.788, 8.552, 5.25], [5.904, 3.977, 11.332], [4.955, 5.737, 9.325], [4.737, 2.256, 7.017], [5.097, 10.218, 12.447], [1.644, 3.34, 8.548], [6.424, 5.077, 5.942], [4.052, 0.306, 13.529], [6.318, 9.554, 18.344], [3.441, 1.629, 12.811], [1.8, 7.455, 14.305], [8.926, 6.031, 7.807], [8.643, 1.626, 8.745], [3.774, 10.405, 6.522], [4.728, 4.662, 10.52], [7.019, 7.795, 13.254], [4.245, 7.67, 7.754], [7.83, 5.786, 5.442], [4.965, 8.06, 10.409], [1.404, 4.589, 6.306], [9.2, 4.842, 12.019], [0.644, 9.561, 10.996], [8.938, 6.659, 6.297], [8.978, 0.225, 6.525], [0.53, 8.841, 12.476], [2.813, 1.052, 8.604], [9.734, 6.897, 10.191], [2.64, 2.53, 9.481], [1.833, 2.637, 10.914], [4.366, 7.298, 11.756], [7.405, 9.379, 13.082], [8.029, 9.513, 7.082], [9.043, 2.532, 13.804], [9.681, 1.426, 23.539], [4.434, 9.259, 22.438], [0.935, 7.82, 23.962], [6.182, 1.424, 23.54], [0.86, 2.929, 18.812], [9.681, 6.675, 23.538], [4.461, 9.526, 20.328], [2.683, 8.142, 22.146], [7.931, 9.262, 22.441], [2.683, 6.672, 23.535], [4.434, 4.304, 20.233], [0.929, 5.379, 23.905], [0.932, 4.008, 22.436], [9.648, 5.641, 19.806], [7.927, 5.382, 23.911], [2.767, 0.398, 19.859], [1.037, 9.49, 20.048], [7.933, 2.574, 23.965], [0.979, 2.277, 16.246], [6.183, 2.894, 22.15], [9.557, 9.524, 18.324], [7.934, 7.823, 23.966], [4.432, 7.82, 23.964], [7.931, 4.012, 22.439], [7.89, 1.531, 19.999], [7.924, 8.25, 18.733], [6.177, 0.441, 19.806], [7.883, 6.791, 20.141], [2.682, 2.892, 22.144], [4.43, 2.571, 23.964], [4.593, 8.342, 18.497], [7.928, 0.132, 23.914], [9.67, 0.172, 21.954], [0.337, 4.488, 14.736], [2.705, 7.403, 18.401], [0.935, 2.57, 23.963], [2.678, 0.168, 21.953], [2.691, 5.785, 19.822], [2.623, 4.364, 18.317], [4.52, 6.809, 19.941], [4.432, 3.036, 18.538], [3.428, 10.03, 18.133], [9.524, 7.031, 18.232], [9.722, 1.779, 18.379], [0.933, 9.258, 22.437], [9.681, 8.146, 22.15], [6.178, 0.171, 21.954], [0.929, 0.129, 23.907], [4.432, 4.009, 22.437], [2.679, 5.418, 21.952], [7.943, 9.516, 20.342], [1.33, 6.168, 16.736], [6.183, 6.672, 23.538], [6.176, 5.421, 21.952], [6.183, 5.627, 19.773], [2.7, 9.882, 13.905], [6.302, 4.173, 14.727], [4.433, 0.129, 23.909], [0.927, 1.507, 20.228], [6.183, 8.145, 22.15], [4.481, 1.596, 20.01], [9.67, 5.422, 21.953], [7.997, 2.977, 18.517], [9.676, 0.375, 19.84], [9.682, 2.896, 22.15], [2.682, 1.422, 23.537], [0.703, 8.185, 18.429], [4.432, 5.378, 23.908], [8.293, 2.928, 16.397], [7.888, 4.245, 20.198], [0.929, 4.271, 20.33], [4.084, 2.866, 16.491], [2.555, 1.828, 18.341], [6.194, 1.84, 18.057], [1.02, 2.327, 13.235], [7.264, 3.647, 12.853], [0.765, 4.413, 12.391], [0.872, 6.758, 19.973], [2.548, 7.354, 16.082], [7.233, 7.204, 14.722], [2.669, 0.556, 16.405], [2.308, 4.242, 16.077], [5.428, 7.49, 12.956], [3.666, 5.764, 15.491], [6.334, 7.002, 18.068], [9.743, 4.257, 18.341], [7.322, 0.448, 10.891], [6.061, 2.235, 15.643], [5.836, 6.083, 15.904], [4.37, 7.996, 16.462], [6.115, 4.362, 18.142], [4.535, 0.626, 15.037], [9.887, 2.972, 15.296]]}, "structure_after_r2SCAN": {"cell_angstrom": [10.5, 10.5, 29.0], "elements": "Si O O O O O O Si O Si O O Si O Si Si O O O O O O O Si O Si Si Si O Si O O Si O Si O O O Si Si O O O O O O Si Si O O O O O O Si Si O O O O O Si Si O O O O Si O Si O Si O Hf Hf O Hf Hf Hf O O Hf Hf O O Hf Hf O Hf O O O O O O O Hf O Hf Hf O O O Hf O O O O O O Hf O O Hf O O O Hf O O O Hf O O O Hf O Hf O O O O O O O Hf Hf O Hf Hf O O O O O O O O Ho Ho O Nb O Ho Ho O O O O O Ho Ho O O O Nb", "tags": "0001010101010001011001101010100111000001011010011110001100101100101111101222212122212212112121222111122122112211111112222221122111212121122121111111111111111111111111", "positions_angstrom": [[4.192, 7.309, 6.156], [10.113, 2.678, 6.832], [5.676, 0.878, 5.034], [4.213, 5.713, 11.681], [7.445, 2.252, 6.54], [3.154, 8.087, 11.932], [2.158, 2.069, 6.311], [6.953, 0.207, 12.368], [2.629, 6.923, 5.929], [2.07, 1.368, 12.124], [1.363, 6.406, 8.257], [1.376, 5.722, 10.845], [7.486, 5.762, 8.491], [6.693, 7.176, 8.378], [5.198, 10.013, 5.853], [8.655, 0.243, 9.678], [8.448, 8.192, 6.29], [7.794, 5.371, 10.004], [7.813, 7.33, 11.782], [10.499, 6.681, 5.889], [5.989, 3.708, 5.166], [3.852, 3.414, 9.922], [2.075, 0.06, 11.175], [3.377, 1.341, 7.106], [10.092, 10.383, 10.369], [1.363, 6.176, 6.629], [2.179, 8.55, 13.1], [5.959, 2.256, 5.916], [7.094, 1.583, 13.2], [1.162, 3.162, 6.992], [6.44, 9.789, 6.875], [2.092, 8.806, 16.426], [0.906, 6.808, 9.766], [1.377, 8.384, 9.876], [8.837, 1.728, 7.137], [5.156, 6.067, 5.797], [8.263, 9.516, 8.693], [6.666, 4.734, 7.537], [5.213, 7.354, 8.994], [8.725, 6.281, 10.997], [4.788, 8.552, 5.25], [5.993, 3.901, 11.208], [4.917, 5.73, 9.309], [4.737, 2.256, 7.017], [5.357, 10.347, 12.248], [1.644, 3.34, 8.548], [6.424, 5.077, 5.942], [4.3, 0.326, 13.356], [6.946, 9.264, 18.019], [3.572, 1.643, 12.698], [2.119, 7.384, 14.172], [8.926, 6.031, 7.807], [8.643, 1.626, 8.745], [3.774, 10.405, 6.522], [4.774, 4.65, 10.525], [7.168, 7.865, 13.169], [4.245, 7.67, 7.754], [7.83, 5.786, 5.442], [5.116, 8.063, 10.41], [1.404, 4.589, 6.306], [9.258, 5.171, 12.034], [0.855, 9.51, 10.892], [8.938, 6.659, 6.297], [8.978, 0.225, 6.525], [0.728, 8.894, 12.426], [2.813, 1.052, 8.604], [9.809, 7.041, 10.099], [2.601, 2.508, 9.509], [1.742, 2.514, 10.965], [4.532, 7.308, 11.757], [7.57, 9.452, 13.192], [8.029, 9.513, 7.082], [9.522, 2.927, 13.219], [10.324, 1.103, 23.193], [5.076, 8.936, 22.092], [1.578, 7.497, 23.616], [6.825, 1.101, 23.193], [1.463, 2.623, 18.438], [10.324, 6.352, 23.192], [5.096, 9.229, 19.993], [3.326, 7.82, 21.799], [8.574, 8.939, 22.095], [3.326, 6.349, 23.189], [5.076, 4.01, 19.898], [1.572, 5.057, 23.558], [1.575, 3.686, 22.09], [10.266, 5.312, 19.463], [8.57, 5.059, 23.565], [3.403, 0.123, 19.532], [1.659, 9.18, 19.732], [8.576, 2.251, 23.619], [1.572, 2.117, 16.008], [6.826, 2.572, 21.804], [10.167, 9.206, 18.002], [8.577, 7.501, 23.619], [5.075, 7.498, 23.618], [8.574, 3.689, 22.093], [8.51, 1.237, 19.638], [8.54, 7.94, 18.413], [6.803, 0.154, 19.466], [8.502, 6.485, 19.822], [3.326, 2.569, 21.798], [5.073, 2.248, 23.617], [5.208, 8.074, 18.195], [8.57, -0.19, 23.568], [10.313, -0.15, 21.608], [0.996, 4.204, 14.422], [3.331, 7.138, 18.079], [1.578, 2.248, 23.617], [3.321, -0.155, 21.607], [3.313, 5.505, 19.503], [3.232, 4.119, 18.008], [5.146, 6.508, 19.615], [5.05, 2.769, 18.23], [4.068, 9.78, 17.815], [10.121, 6.706, 17.916], [10.338, 1.452, 18.032], [1.576, 8.936, 22.091], [10.324, 7.824, 21.804], [6.821, -0.151, 21.607], [1.572, -0.193, 23.56], [5.075, 3.687, 22.09], [3.322, 5.095, 21.606], [8.574, 9.214, 20.005], [1.885, 5.946, 16.489], [6.826, 6.35, 23.192], [6.819, 5.098, 21.606], [6.819, 5.325, 19.445], [2.985, 9.858, 13.774], [6.789, 4.057, 14.567], [5.076, -0.193, 23.563], [1.556, 1.196, 19.856], [6.826, 7.822, 21.804], [5.115, 1.305, 19.695], [10.313, 5.099, 21.606], [8.632, 2.659, 18.154], [10.306, 0.061, 19.499], [10.325, 2.574, 21.804], [3.326, 1.1, 23.19], [1.295, 7.868, 18.122], [5.075, 5.056, 23.562], [8.985, 2.494, 15.921], [8.533, 3.921, 19.853], [1.532, 3.951, 19.977], [4.716, 2.838, 16.214], [3.207, 1.574, 18.021], [6.794, 1.555, 17.7], [1.036, 1.579, 13.333], [7.522, 3.71, 12.634], [0.663, 4.243, 12.217], [1.49, 6.442, 19.644], [3.11, 7.131, 15.819], [7.566, 7.094, 14.485], [3.116, 0.279, 16.168], [2.881, 4.038, 15.81], [5.548, 7.624, 12.978], [4.155, 5.601, 15.149], [6.925, 6.715, 17.754], [10.34, 3.946, 17.976], [7.598, 0.414, 10.888], [6.586, 2.087, 15.408], [6.308, 5.876, 15.686], [4.939, 7.77, 16.162], [6.792, 4.065, 17.814], [4.906, 0.583, 14.818], [10.517, 2.641, 14.782]]}, "notes_on_the_results": {"known_limit": "Where our DFT code holds a lanthanide's 4f shell in the core, it uses pslibrary's PAW files with an added f projector. That projector was set by agreement with VASP, so a repeat in VASP isn't wholly independent. "}, "run_times": ["melt and quench of 2 cells with the learned potential PET-MAD, 64 runs (166 atoms): 2,017 to 4,886 s each on 4 vCPUs (AMD EPYC, Intel Xeon).", "r²SCAN relaxation in our DFT code, 128 runs (166 atoms): 128 to 1,450 s each on 16 vCPUs (AMD EPYC, Intel Xeon).", "HSE06 single point in our DFT code, 4 runs (166 atoms): 413 to 630 s each on 16 vCPUs (AMD EPYC)."]}